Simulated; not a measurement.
{"formula": "Ba2PO3N", "space_group": "Pnma", "property": "electronic permittivity and Born charges", "method": {"name": "HSE06 perturbation theory, with the ions held, on the structure from r²SCAN", "program": "dft", "known_error": "In our tests of HSE06 on 19 crystals without moments, the electronic permittivity was typically 2% from the measured one, and at worst 35% too low."}, "notes": ["The indices and the reflectance, at normal incidence, hold well below the gap and above the vibrations, and the polarisability is by Clausius and Mossotti's relation. A single permittivity is a mean over directions, and the single index and the reflectance follow from the mean electronic permittivity. The principal indices are listed lowest first, and the birefringence is their spread.", "Tensors have x along a and y in the plane of a and b, and a Born tensor is that of the atom at its site's listed position, with a row for each direction of the field. An element's sites are numbered in the structure's order.", "The structure's stability wasn't tested in HSE06.", "The remaining notes are on the crystal's structure and ground state.", "The gap in r²SCAN is typically 20 to 30% too narrow, by our tests."], "values": {"electronic_permittivity": 3.49, "refractive_index": 1.87, "principal_refractive_indices": [1.863, 1.863, 1.875], "birefringence": 0.013, "reflectance_below_the_gap": 0.091, "electronic_polarisability_Å3_per_formula_unit": 12.1, "electronic_permittivity_tensor": [[3.52, 0, 0], [0, 3.47, 0], [0, 0, 3.47]], "born_charges_e": [{"site": "Ba1", "mean": 2.79, "tensor": [[2.9, 0, 0.21], [0, 2.58, 0], [0.06, 0, 2.9]]}, {"site": "Ba2", "mean": 2.73, "tensor": [[2.83, 0, 0.13], [0, 2.93, 0], [0.19, 0, 2.42]]}, {"site": "P", "mean": 3.2, "tensor": [[3.1, 0, 0.4], [0, 2.98, 0], [0.3, 0, 3.51]]}, {"site": "O1", "mean": -2.03, "tensor": [[-3.03, 0, -0.19], [0, -1.42, 0], [-0.1, 0, -1.64]]}, {"site": "O2", "mean": -2.1, "tensor": [[-1.73, -0.22, 0.09], [-0.25, -2.39, 0.72], [0.08, 0.66, -2.18]]}, {"site": "N", "mean": -2.48, "tensor": [[-2.33, 0, -0.29], [0, -2.28, 0], [-0.19, 0, -2.83]]}]}, "structure": {"cell": {"a": 7.567, "b": 5.771, "c": 10.287}, "sites": [["Ba", "4c", -0.0025, 0.25, 0.1956], ["Ba", "4c", 0.3413, 0.25, 0.9147], ["P", "4c", 0.2704, 0.25, 0.5778], ["O", "4c", 0.4785, 0.25, 0.5825], ["O", "8d", 0.2107, 0.0323, 0.6601], ["N", "4c", 0.1835, 0.25, 0.438]], "relaxed_in": "r²SCAN", "starting_structure": "a calculated one from the Open Quantum Materials Database"}, "ground_state": {"method": "r²SCAN", "program": "dft", "energy_above_hull_meV_per_atom": 0, "magnetic_order": "none"}, "run_times": {"this_property": ["HSE06 single point (28 atoms, 8 k-points): 18 s on 16 vCPUs (AMD EPYC).", "HSE06 DFPT permittivity and Born charges with their ground state (28 atoms, 8 k-points, further k-points of its own for the field's response): 78 s on 16 vCPUs (AMD EPYC).", "Together these used 26 vCPU-minutes."]}}